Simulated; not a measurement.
{"formula": "C6H8N4O4", "space_group": "Cc", "property": "spin–orbit splittings at the band edges", "method": {"name": "r²SCAN with spin–orbit coupling", "program": "dft", "known_error": "In our tests on 11 semiconductors with no atom heavier than tellurium, r²SCAN's split-off energies were typically 5% under the measured ones (in Carrier and Wei, arXiv:cond-mat/0403409), while its gaps are usually too narrow, and its spin splittings have had only one test against measurement (Sakano et al., arXiv:1205.3005)."}, "notes": ["The bands, and so the gap, were made self-consistent with spin–orbit coupling, with no atom moved.", "Coordinates of k are in the reciprocal axes of the conventional cell.", "The remaining notes are on the crystal's structure and ground state.", "In a crystal of molecules, the gap in r²SCAN+rVV10 was typically 35 to 45% narrower than by G₀W₀ in our tests."], "caution": "The crystal's structure or ground state is in some doubt; see the notes after the results.", "values": {"r²SCAN_gap_without_the_coupling_eV": 2.44, "r²SCAN_gap_with_the_coupling_eV": 2.44, "valence_top_at": "zone-boundary point k = (0, 1, 0)", "conduction_bottom_at": "zone-boundary point k = (0.5, 0.5, 0)", "valence_spin_splitting_meV": 0, "valence_spin_splitting_coefficient_α_eV_Å": "under 0.05", "conduction_spin_splitting_meV": 0, "conduction_spin_splitting_coefficient_α_eV_Å": "under 0.05"}, "structure": {"cell": {"a": 6.228, "b": 15.57, "c": 7.908, "beta": 94.8}, "sites": [["C", "4a", 0, 0.0085, 0], ["C", "4a", 0.0303, 0.0801, 0.4947], ["C", "4a", 0.1499, 0.0625, 0.9325], ["C", "4a", 0.2054, 0.1125, 0.4203], ["C", "4a", 0.3108, 0.4592, 0.5878], ["C", "4a", 0.3212, 0.0266, 0.8581], ["H", "4a", -0.0017, 0.3084, 0.5618], ["H", "4a", 0.1375, 0.1319, 0.9361], ["H", "4a", 0.1673, 0.2915, 0.728], ["H", "4a", 0.2434, 0.1801, 0.4127], ["H", "4a", 0.3197, 0.3413, 0.4661], ["H", "4a", 0.4413, 0.064, 0.8005], ["H", "4a", 0.4193, 0.3767, 0.05], ["H", "4a", 0.4666, 0.0863, 0.2861], ["O", "4a", 0.1067, 0.2744, 0.0264], ["O", "4a", 0.2139, 0.4925, 0.1784], ["O", "4a", 0.3164, 0.291, 0.2566], ["O", "4a", 0.4687, 0.2085, 0.7682], ["N", "4a", 0.1002, 0.3385, 0.6507], ["N", "4a", 0.1293, 0.286, 0.1827], ["N", "4a", 0.2669, 0.3755, 0.5656], ["N", "4a", 0.3439, 0.0589, 0.3531]], "relaxed_in": "r²SCAN+rVV10", "starting_structure": "a measured one from the Crystallography Open Database"}, "ground_state": {"method": "r²SCAN+rVV10", "program": "dft", "energy_above_hull_meV_per_atom": 383, "magnetic_order": "none"}, "notes_on_the_results": {"notes": ["Without the coupling, neither edge is a threefold level that lies clear of the other bands, so no split-off energy is given.", "Spins at the valence edge: the band's two branches lie within 1 meV of each other. Near the zone-boundary point k = (0, 1, 0) they have no splitting that is linear in k, or one with a coefficient under 0.05 eV Å.", "Spins at the conduction edge: the band's two branches lie within 1 meV of each other. Near the zone-boundary point k = (0.5, 0.5, 0) they have no splitting that is linear in k, or one with a coefficient under 0.05 eV Å.", "The remaining notes are on the crystal's structure and ground state.", "Its volume ends 6% smaller than in the measured structure from which it began. The calculation leaves out thermal and zero-point expansion.", "Another structure of this formula, a measured one (COD 2100163) in space group C2/c, made of separate C₃H₄O₂N₂ molecules, lies 289 meV per atom below the crystal."]}, "run_times": {"this_property": ["r²SCAN single point (44 atoms, 24 k-points): 23 s on 4 vCPUs (Intel Xeon).", "r²SCAN single point (44 atoms, 108 k-points): 26 s on 16 vCPUs (Intel Xeon).", "r²SCAN single point with band energies, 3 runs (44 atoms, 24 k-points): from 7 s (bands at 15 k-points) to 29 s (bands at 70 k-points) on 16 vCPUs, summing to 44 s.", "r²SCAN+SOC single point with band energies (44 atoms, 24 k-points, with a search for the band edges over many further k-points): 2.2 min on 16 vCPUs (Intel Xeon).", "Together these used 55 vCPU-minutes."]}}